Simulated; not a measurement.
{"material": "amorphous SiO₂/largely crystalline HfO₂ with an oxide layer of 50% Sn and 50% Te", "family": "dipole layers between amorphous silica and largely crystalline hafnia", "design": {"dopant": "Sn", "codopant": "Te", "share": 50}, "added_cations_1e14_per_cm2": {"Sn": 3.63, "Te": 3.63}, "method": "Learned potentials made this structure. NEP89 quenched the two films, and PET-MAD relaxed them, and then, with every mass set to 25 u, melted the middle of the stack at 5000 K, held it at 3200 K for 4.5 ps, cooled it to 1400 K in 9 ps and then to 100 K, and relaxed it. r²SCAN at 500 eV (PAW, Γ point, dipole correction) then relaxed it for up to 12 steps, towards 0.12 eV/Å. Atoms tagged 0 stayed where the potentials put them, and those tagged 2 moved as one body. The undoped stacks' and crystalline oxides' values were calculated beforehand in the DFT code, with the same PAW files. A threshold shift is the vacuum step of a blank, which is the same stack with a layer of HfO₂, less this stack's.", "check_against_measurements": "This method missed its check: for six elements, differences between mean shifts were 0.32 V off, where 0.25 was allowed and predicting no change gives 0.44. That supports a large change's direction, and not its size. The other quantities are unchecked. No measured shift was compared for Sn. No measured shift was compared for Te.", "limits": "There is no silicon channel, gate metal or fixed charge, and the layer was put at the interface by hand. The potentials have no explicit long-range electrostatics. PET-MAD's energies favour large dipoles more than r²SCAN's do, so it probably exaggerates differences between layers. The slab's free faces can set its gap. The melt's height is fixed by an assumed volume for each oxide, which the added thickness mostly repeats.", "note": "This is one small glass. Its step scatters from glass to glass by 0.6 to 1.2 V, depending on the layer, so only the mean of many is a prediction. A state's shares are as the DFT code divides it among the atoms, and another division would give other shares.", "zero_of_the_shifts": "The blank only adds HfO₂ to HfO₂, which should shift nothing, yet its vacuum step lies 0.26 ± 0.05 V from that of the stack with no layer, for an unknown cause. So the zero of these shifts is unsure by about that much, and those from the blank were mostly more negative than the measured ones.", "threshold_shift_of_all_cells_V": {"mean": -0.39, "standard_error": 0.078, "cells": 126, "mean_from_the_stack_with_no_layer": -0.134}, "r2SCAN": {"vacuum_step_hafnia_less_silica_eV": -1.44, "slab_gap_eV": 2.838, "highest_filled_state_shares": {"O": 0.73, "Si": 0.02, "Hf": 0.0, "Sn": 0.0, "Te": 0.25}, "lowest_empty_state_shares": {"O": 0.43, "Si": 0.02, "Hf": 0.02, "Sn": 0.0, "Te": 0.52}, "threshold_shift_V": -0.389, "largest_force_left_eV_per_angstrom": 0.591, "dopants": {"Sn": {"effective_coordination_number": 5.29, "oxygen_bond_angstrom": 2.037, "share_of_its_oxygens_on_Si": 0.25, "share_of_its_oxygens_on_Hf": 0.6}, "Te": {"effective_coordination_number": 3.54, "oxygen_bond_angstrom": 1.93, "share_of_its_oxygens_on_Si": 0.25, "share_of_its_oxygens_on_Hf": 0.25}}, "Si_O_Si_bridges": 43, "oxygens_on_one_Si": 10, "O_O_bonds": 0}, "structure_from_the_learned_potentials": {"cell_angstrom": [10.5, 10.5, 30.0], "elements": "O O Si O O Si O O O O Si Si O Si O O Si Si Si O Si O O O Si Si O O O O Si Si O O O O Si O O O O O Si O Si Si O Si O O O O Si O O O O O O O O Si O Si Si Si O O Si O O O O O Hf O O O O O O Hf Hf Hf Hf O Hf Hf O O O O O O O Hf O Hf O O O O O O Hf O Hf Hf O O Hf O Hf O O O O O Hf Hf Hf O O Hf O O O Hf O O O Hf Hf O O Hf O O O O Hf Hf O O O O O Sn Te O Te Te O O Sn O O O O O O Te O Sn O Sn O O", "tags": "100111001101111001110010100101000110100000010100001100010110011111110101211221212111122111112222212112211222112221221111111122221112212212112222111111111111111111111111", "positions_angstrom": [[0.46, 5.181, 11.855], [4.109, 6.675, 7.592], [1.584, 4.051, 8.116], [8.599, 8.142, 12.012], [7.467, 4.833, 11.13], [1.913, 4.79, 11.243], [2.352, 7.379, 5.839], [8.678, 5.124, 7.733], [3.776, 1.783, 10.32], [8.95, 3.286, 9.807], [1.629, 8.667, 6.56], [8.314, 3.455, 11.278], [4.205, 7.865, 18.927], [1.258, 9.205, 9.626], [7.043, 2.377, 19.827], [1.655, 8.47, 8.186], [7.398, 9.168, 8.649], [8.074, 4.688, 17.185], [3.398, 9.149, 11.538], [0.403, 2.878, 14.564], [3.836, 0.393, 6.418], [2.869, 3.189, 7.648], [1.702, 5.148, 14.083], [0.127, 3.354, 7.952], [4.148, 6.48, 12.512], [7.943, 5.652, 6.369], [7.91, 9.407, 5.549], [7.709, 9.675, 10.111], [6.96, 10.434, 7.729], [10.222, 9.262, 10.137], [5.672, 6.67, 8.012], [6.789, 10.482, 6.108], [5.194, 10.15, 5.868], [1.834, 0.221, 9.467], [3.403, 10.464, 12.514], [5.534, 3.272, 6.774], [8.946, 9.453, 11.119], [0.074, 8.82, 6.072], [6.182, 8.06, 8.708], [6.534, 6.389, 6.681], [7.602, 4.289, 5.496], [2.514, 9.981, 6.166], [3.943, 3.288, 6.418], [2.001, 8.579, 10.94], [9.007, 8.393, 6.275], [4.794, 0.572, 13.121], [3.984, 0.674, 8.023], [2.973, 6.073, 6.586], [8.116, 2.613, 7.399], [3.692, 1.853, 5.664], [2.57, 3.452, 11.933], [1.753, 4.443, 9.685], [9.042, 3.619, 8.247], [3.614, 4.779, 5.764], [7.008, 1.477, 5.463], [5.522, 6.306, 11.635], [8.846, 6.849, 5.722], [2.977, 5.963, 11.514], [6.224, 0.08, 12.498], [8.65, 8.45, 7.873], [5.913, 5.393, 8.98], [3.446, 0.478, 9.492], [8.92, 0.215, 12.126], [7.578, 1.016, 12.613], [4.004, 2.832, 11.488], [5.972, 5.144, 10.609], [0.044, 0.289, 15.049], [4.98, 3.917, 10.861], [7.038, 2.917, 6.233], [7.934, 8.652, 15.034], [1.665, 5.462, 7.338], [4.653, 2.173, 12.818], [0.528, 5.926, 24.53], [9.103, 4.352, 18.548], [2.85, 4.037, 20.367], [8.168, 7.667, 22.521], [5.448, 0.672, 22.716], [1.111, 4.57, 19.401], [8.213, 2.415, 24.476], [4.17, 9.446, 20.885], [0.523, 2.426, 24.535], [2.859, 7.872, 20.415], [5.169, 6.007, 18.642], [0.143, 6.046, 18.309], [8.079, 8.5, 17.159], [0.521, 9.429, 24.537], [6.92, 4.166, 24.103], [7.91, 7.538, 20.415], [4.334, 6.082, 16.903], [4.638, 0.698, 18.977], [10.127, 8.967, 17.088], [6.74, 9.305, 20.758], [8.168, 4.164, 22.518], [8.213, 9.412, 24.482], [5.448, 4.172, 22.713], [1.67, 7.677, 24.108], [0.198, 0.674, 22.719], [3.08, 0.664, 20.377], [2.918, 7.683, 22.521], [4.119, 2.445, 20.915], [8.24, 0.528, 16.583], [8.168, 0.664, 22.523], [5.448, 7.675, 22.715], [1.246, 7.398, 19.332], [5.468, 2.581, 18.568], [0.196, 7.676, 22.721], [4.332, 2.422, 23.002], [6.919, 7.667, 24.106], [2.397, 0.992, 16.023], [6.708, 7.509, 18.6], [1.668, 0.676, 24.111], [8.218, 5.911, 24.476], [9.584, 2.421, 23.005], [9.354, 2.658, 20.828], [5.772, 2.42, 24.53], [2.964, 9.428, 24.481], [6.603, 4.529, 17.907], [5.746, 2.078, 16.777], [8.165, 0.488, 20.342], [0.145, 9.289, 19.164], [0.068, 2.647, 19.049], [9.978, 7.008, 14.02], [7.711, 1.414, 14.199], [5.634, 9.349, 19.015], [2.919, 4.175, 22.517], [2.969, 5.927, 24.471], [2.966, 2.43, 24.479], [9.586, 5.921, 23.004], [1.688, 9.642, 20.495], [3.71, 5.939, 20.691], [6.088, 9.376, 16.944], [9.582, 9.424, 23.008], [6.917, 0.667, 24.108], [9.356, 9.294, 20.903], [5.775, 5.92, 24.527], [4.336, 5.923, 22.999], [9.243, 5.9, 20.894], [0.198, 4.171, 22.719], [7.742, 9.894, 18.713], [1.84, 2.189, 19.88], [1.673, 4.174, 24.106], [4.331, 9.424, 23.006], [5.77, 9.42, 24.534], [2.919, 0.681, 22.524], [9.295, 3.41, 12.536], [6.664, 5.719, 20.379], [0.069, 2.379, 17.185], [6.441, 0.524, 15.801], [8.184, 7.344, 13.705], [1.649, 10.12, 17.993], [10.365, 4.812, 13.673], [2.309, 2.356, 14.738], [7.301, 2.216, 11.566], [4.165, 9.688, 10.197], [8.027, 4.23, 20.45], [8.384, 3.658, 15.999], [9.898, 0.715, 19.317], [4.184, 4.116, 18.87], [2.988, 3.571, 15.994], [1.301, 6.024, 16.786], [4.844, 0.287, 14.688], [1.241, 9.799, 16.133], [4.055, 8.094, 12.53], [9.373, 1.878, 15.655], [8.526, 6.23, 16.864], [2.942, 5.566, 15.626], [4.183, 5.936, 14.019], [9.256, 7.644, 18.882]]}, "structure_after_r2SCAN": {"cell_angstrom": [10.5, 10.5, 30.0], "elements": "O O Si O O Si O O O O Si Si O Si O O Si Si Si O Si O O O Si Si O O O O Si Si O O O O Si O O O O O Si O Si Si O Si O O O O Si O O O O O O O O Si O Si Si Si O O Si O O O O O Hf O O O O O O Hf Hf Hf Hf O Hf Hf O O O O O O O Hf O Hf O O O O O O Hf O Hf Hf O O Hf O Hf O O O O O Hf Hf Hf O O Hf O O O Hf O O O Hf Hf O O Hf O O O O Hf Hf O O O O O Sn Te O Te Te O O Sn O O O O O O Te O Sn O Sn O O", "tags": "100111001101111001110010100101000110100000010100001100010110011111110101211221212111122111112222212112211222112221221111111122221112212212112222111111111111111111111111", "positions_angstrom": [[0.543, 4.982, 11.888], [4.109, 6.675, 7.592], [1.584, 4.051, 8.116], [8.602, 8.135, 11.996], [7.487, 4.837, 11.138], [1.987, 4.684, 11.244], [2.352, 7.379, 5.839], [8.678, 5.124, 7.733], [3.906, 1.721, 10.337], [8.95, 3.289, 9.812], [1.629, 8.667, 6.56], [8.329, 3.452, 11.295], [4.442, 7.485, 18.831], [1.297, 9.186, 9.634], [7.163, 2.154, 19.864], [1.655, 8.47, 8.186], [7.398, 9.168, 8.649], [8.422, 4.222, 17.135], [3.44, 9.076, 11.531], [0.637, 2.618, 14.537], [3.836, 0.393, 6.418], [2.869, 3.189, 7.648], [1.778, 5.327, 14.041], [0.127, 3.354, 7.952], [4.201, 6.41, 12.425], [7.943, 5.652, 6.369], [7.91, 9.407, 5.549], [7.742, 9.667, 10.105], [6.96, 10.434, 7.729], [10.258, 9.228, 10.125], [5.672, 6.67, 8.012], [6.789, 10.482, 6.108], [5.194, 10.15, 5.868], [1.89, 0.202, 9.524], [3.501, 10.4, 12.494], [5.534, 3.272, 6.774], [8.987, 9.427, 11.092], [0.074, 8.82, 6.072], [6.182, 8.06, 8.708], [6.534, 6.389, 6.681], [7.602, 4.289, 5.496], [2.514, 9.981, 6.166], [3.943, 3.288, 6.418], [2.028, 8.542, 10.945], [9.007, 8.393, 6.275], [4.892, 0.508, 13.09], [3.984, 0.674, 8.023], [2.973, 6.073, 6.586], [8.116, 2.613, 7.399], [3.692, 1.853, 5.664], [2.677, 3.374, 11.951], [1.79, 4.373, 9.687], [9.042, 3.619, 8.247], [3.614, 4.779, 5.764], [7.008, 1.477, 5.463], [5.559, 6.384, 11.505], [8.846, 6.849, 5.722], [3.028, 5.897, 11.433], [6.308, -0.008, 12.464], [8.65, 8.45, 7.873], [5.913, 5.393, 8.98], [3.509, 0.436, 9.507], [9.006, 0.192, 12.087], [7.644, 0.96, 12.568], [4.113, 2.78, 11.501], [6.008, 5.144, 10.586], [0.634, 0.088, 14.999], [5.043, 3.911, 10.893], [7.038, 2.917, 6.233], [8.161, 8.198, 15.02], [1.665, 5.462, 7.338], [4.773, 2.108, 12.816], [0.666, 5.61, 24.427], [9.278, 3.82, 18.564], [3.046, 3.75, 20.267], [8.307, 7.352, 22.418], [5.586, 0.356, 22.613], [1.334, 4.23, 19.232], [8.351, 2.1, 24.373], [4.343, 9.135, 20.743], [0.661, 2.11, 24.432], [3.078, 7.513, 20.325], [5.502, 5.731, 18.337], [0.375, 5.747, 18.169], [8.341, 8.629, 17.074], [0.659, 9.113, 24.434], [7.059, 3.851, 24.0], [8.093, 7.246, 20.257], [4.638, 5.816, 16.64], [4.761, 0.383, 18.87], [10.527, 9.02, 17.146], [6.929, 8.941, 20.585], [8.307, 3.849, 22.415], [8.351, 9.096, 24.379], [5.586, 3.856, 22.61], [1.809, 7.362, 24.004], [0.336, 0.358, 22.616], [3.14, 0.286, 20.211], [3.057, 7.367, 22.418], [4.32, 2.132, 20.738], [8.503, 0.04, 16.247], [8.307, 0.348, 22.42], [5.586, 7.359, 22.612], [1.441, 7.111, 19.252], [5.558, 2.247, 18.679], [0.334, 7.361, 22.618], [4.471, 2.107, 22.899], [7.057, 7.352, 24.003], [2.671, 0.936, 16.346], [6.982, 7.342, 18.366], [1.807, 0.361, 24.008], [8.356, 5.596, 24.373], [9.722, 2.105, 22.902], [9.493, 2.31, 20.768], [5.91, 2.104, 24.427], [3.102, 9.112, 24.378], [6.917, 4.344, 17.747], [6.056, 1.858, 16.89], [8.346, 0.263, 20.284], [0.403, 8.978, 19.265], [0.261, 2.322, 19.034], [9.85, 6.608, 13.65], [7.818, 1.255, 14.167], [5.773, 9.065, 18.898], [3.058, 3.859, 22.414], [3.107, 5.611, 24.368], [3.104, 2.114, 24.376], [9.724, 5.605, 22.901], [1.834, 9.23, 20.683], [3.807, 5.624, 20.716], [6.25, 9.214, 16.784], [9.72, 9.108, 22.905], [7.056, 0.351, 24.005], [9.477, 8.98, 20.81], [5.914, 5.605, 24.424], [4.474, 5.608, 22.896], [9.428, 5.596, 20.742], [0.336, 3.856, 22.616], [7.749, 9.956, 18.579], [1.958, 1.908, 20.018], [1.812, 3.858, 24.002], [4.47, 9.108, 22.903], [5.909, 9.104, 24.431], [3.057, 0.365, 22.421], [9.227, 3.462, 12.606], [6.853, 5.474, 20.213], [0.237, 1.888, 17.183], [6.58, 0.407, 15.736], [8.07, 7.132, 13.504], [2.089, 9.927, 18.327], [10.497, 4.721, 13.721], [2.443, 1.956, 14.746], [7.347, 2.175, 11.551], [4.204, 9.612, 10.183], [8.188, 3.948, 20.36], [8.549, 3.123, 15.985], [10.099, 0.387, 19.323], [4.422, 3.923, 18.784], [3.183, 3.355, 15.705], [1.66, 5.806, 16.774], [4.931, 0.24, 14.666], [1.72, 9.724, 16.376], [4.028, 8.014, 12.565], [9.673, 1.513, 15.532], [9.209, 5.608, 16.838], [3.156, 5.346, 15.451], [4.374, 5.731, 13.854], [9.446, 7.508, 18.7]]}, "run_times": ["melt and quench of 2 cells with the learned potential PET-MAD, 64 runs (168 atoms): 2,907 to 5,144 s each on 4 vCPUs (AMD EPYC).", "r²SCAN relaxation, 128 runs (168 atoms): 144 to 926 s each on 16 vCPUs (AMD EPYC, Intel Xeon).", "HSE06 single point, 4 runs (168 atoms): 432 to 620 s each on 16 vCPUs (AMD EPYC)."]}